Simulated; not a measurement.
{"formula": "ScMg4", "space_group": "I4/mmm", "property": "orbital make-up of the electronic states", "method": {"name": "r²SCAN, with Löwdin's projections of the states", "program": "our DFT code", "known_error": "In our tests on 61 crystals, our DFT code and VASP agreed within 0.05 eV on a centre and 1 point on a share nine times in ten, but another choice of orbitals often changes a share by 10 to 60% of itself, and typically moves a centre by 0.1 eV, or by 0.3 for an early metal's d and 0.7 for a metal's p."}, "notes": ["Our DFT code projects the states on free atoms' orbitals, made orthogonal by Löwdin's method, and our own script averages over energy, so counts and shares are approximate.", "A shell's centre is the mean energy of the middle 80% of its filled states, over all its element's atoms, and its marks are the means around their 10% and 90% points. Its count includes its share of the bonds, so a formally empty shell has one too.", "Energies are from the Fermi level, and states are counted down to −17 eV. A shell may have gaps between its marks, so its centre is a mean and needn't be a level. Weight in a distant band can pull a mark far out, and the centre too.", "Densities of states are of both spins, and are converged to about 5%, except beside narrow peaks and in dips. Those at the Fermi level are averaged over about 0.1 eV, so beside a steep edge they take in its tail.", "The d shell of Sc is wide enough to take in part of the neighbours' states, so its weight in the filled states and at the Fermi level can be too high."], "caution": "Some of these results are doubtful; see the notes after them.", "values": {"filled_shells": {"Sc 3d": {"electrons_per_atom": 2.1, "centre_eV": -0.85, "lower_mark_eV": -2.4, "upper_mark_eV": -0.1}}, "states_at_the_fermi_level_per_eV_per_atom": 0.5, "mean_states_per_eV_per_atom_in_ranges_from_the_fermi_level": {"−1.5 to 0 eV": 0.58, "−0.3 to 0 eV": 0.66, "0 to 0.3 eV": 0.44, "0 to 1.5 eV": 0.58}, "shares_at_the_fermi_level_percent": {"Sc 3d": 51, "the rest": 49}, "states_at_the_fermi_level_per_eV_per_atom_of_its_element": {"Sc 3d": 1.28}}, "structure": {"cell": {"a": 3.336, "c": 20.556}, "sites": [["Sc", "2a", 0, 0, 0], ["Mg", "4e", 0, 0, 0.201], ["Mg", "4e", 0, 0, 0.3964]], "relaxed_in": "r²SCAN", "starting_structure": "a calculated one from the Alexandria database"}, "ground_state": {"method": "r²SCAN", "program": "our DFT code", "energy_above_hull_meV_per_atom": 4, "magnetic_order": "antiferromagnetic"}, "notes_on_the_results": {"notes": ["Within 1.5 eV of the Fermi level the density of states, per eV and atom and averaged over about 0.1 eV, is highest (0.92) at +1.35 eV. Within 1.5 eV of the Fermi level it is lowest (0.43) at +0.20 eV.", "The rest of the states lies in shells that aren't named, such as most elements' outer s, or in no orbital, as between the atoms. At the Fermi level it is so large that the named shells are a poor description. Most metals' empty p shells aren't projected on, so their neighbours' counts and shares take in part of that weight.", "The remaining notes are on the crystal's structure and ground state.", "Learned potentials relaxed some other structures of this formula and put them higher, and DFT didn't calculate them, so one may still be lower.", "DFT often gives a metal weak moments that the real one lacks, so this one's may not be real."]}, "run_times": {"this_property": ["Our DFT code, r²SCAN single point with density of states (10 atoms, 363 k-points, 1,600-point k-mesh for the density of states, spin-polarised): 39 s on 16 vCPUs (AMD EPYC)."]}}